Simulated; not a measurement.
{"formula": "BaPtSb", "space_group": "P6_3/mmc", "property": "Bader charges", "method": {"name": "r²SCAN+rVV10, with Bader's analysis of the density", "program": "our DFT code", "known_error": "In our tests on over 100 crystals, our DFT code's and VASP's mean charges of an element differed by 0.01 e in the median, and by about 0.3 e at most, in perchlorates, where our DFT code's match a calculation with all the electrons."}, "notes": ["A Bader charge is not an oxidation state: in a salt it's usually smaller, and in an alloy it also counts how the atoms share the space.", "Our own script averages the atoms' charges, and gives any maximum of the density on a bond between two like atoms of a non-metal or metalloid to those atoms.", "Electrons between the atoms, as in an electride, count as an atom's unless the density has a maximum there.", "The values leave out spin–orbit coupling."], "values": {"mean_charges_e": {"Ba": 1.34, "Pt": -1.11, "Sb": -0.23}, "mean_basin_volumes_Å3": {"Ba": 27.2, "Pt": 30.3, "Sb": 30.5}}, "structure": {"cell": {"a": 4.552, "c": 9.817}, "sites": [["Ba", "2a", 0, 0, 0], ["Pt", "2c", "1/3", "2/3", 0.25], ["Sb", "2d", "1/3", "2/3", 0.75]], "relaxed_in": "r²SCAN+rVV10", "starting_structure": "a calculated one from the Alexandria database"}, "ground_state": {"method": "r²SCAN+rVV10", "program": "our DFT code", "energy_above_hull_meV_per_atom": 7, "magnetic_order": "none"}, "notes_on_the_results": {"notes": ["The remaining notes are on the crystal's structure and ground state.", "The crystal lies 7 meV per atom above another structure of this formula, one from the Materials Project in space group P-6m2."]}, "run_times": {"this_property": ["Our DFT code, r²SCAN+rVV10 single point with Bader charges (6 atoms, 605 k-points): 41 s on 4 vCPUs (Intel Xeon)."]}}